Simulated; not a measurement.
{"formula": "Ca2Ir2Si2B", "space_group": "C2/m", "property": "optical response and colour of a metal", "method": {"name": "r²SCAN", "program": "dft", "known_error": "In our tests on 21 metals, its reflectance near 633 nm missed the measured one by 4 percentage points in the median, but by 19 to 28 in copper, TiN and AuAl₂, and in an earlier test by 38 in VN."}, "notes": ["The spectrum is that of independent particles, without local fields or spin–orbit coupling. The free electrons' damping isn't calculated, but taken as 0.1 eV. The transitions between bands are smeared by 0.1 eV, and their lifetimes, which would smooth peaks and dips, are left out.", "A reflectance is a flat surface's at normal incidence, and the colour is that of its mirror reflection in daylight. They and ε are means over polarisations. The film is free-standing and has that mean ε, and the sunlight is AM1.5G. The sphere is far smaller than the wavelength, and a value for a range is a mean over photon energy. The dip is the lowest clear local minimum from 390 to 750 nm, and its place is only rough.", "The lowest plasmon is taken as the first energy at which ε₁ rises through zero with an ε₂ under 2, or under 5 if that zero is sharp. The strongest peak of energy loss can lie far higher. Over 8 eV ε₁ often grazes zero, so the plasmon can be many eV wide, and another zero could have counted. Its energy hasn't been tested against measurement."], "caution": "The crystal's structure or ground state is in some doubt; see the notes after the results.", "values": {"unscreened_plasma_energy_of_free_electrons_eV": 3.25, "least_unscreened_plasma_energy_over_polarisations_eV": 2.0, "polarisation_of_plasmon_and_onset": "in the direction in which the crystal conducts best", "lowest_plasmon_eV": 17.07, "interband_onset_eV": null, "reflectance_percent": {"450 nm": 38, "550 nm": 39, "633 nm": 38, "650 nm": 39}, "permittivity_at_633_nm": {"ε1": 4.1, "ε2": 11}, "dip_in_reflectance": {"wavelength_nm": 480, "reflectance_percent": 37}, "interband_ε2": {"0.5 eV": 21, "0.75 eV": 23, "1 eV": 22, "1.25 eV": 16, "1.5 eV": 15, "2 eV": 11, "3 eV": 12, "5 eV": 8.1}, "colour_CIELAB": {"L*": 68, "a*": 0, "b*": 1, "C*": 1}, "sunlight_absorbed_by_an_opaque_piece_percent": 54, "daylight_through_a_10_nm_film_percent": 37, "width_of_hyperbolic_range_eV": 0.0, "absorption_of_a_small_sphere_in_water_um2_per_um3": {"400 to 700 nm": 15, "700 to 1350 nm": 7.4}, "mean_interband_ε2_from_800_to_2500_nm": 19}, "structure": {"cell": {"a": 11.144, "b": 4.167, "c": 7.121, "beta": 131.45}, "sites": [["Ca", "4i", 0.4309, 0, 0.696], ["Ir", "4i", 0.2093, 0, 0.1004], ["Si", "4i", 0.1513, 0, 0.711], ["B", "2a", 0, 0, 0]], "relaxed_in": "r²SCAN", "starting_structure": "a guess, made by putting other elements into a known structure and scaling its cell"}, "ground_state": {"method": "r²SCAN", "program": "dft", "energy_above_hull_meV_per_atom": 0, "magnetic_order": "none"}, "notes_on_the_results": {"notes": ["The free electrons' plasma energy is 3.25 eV (3.8 along b, 3.6 nearly perpendicular to the bc plane and 2.0 at 4° from c). The plasmon is given for light polarised in the direction in which the crystal conducts best. That polarisation's ε₁ first rises through zero at 0.66 eV, but with an ε₂ of 23 that is too damped to count as a plasmon. The lowest zero that is sharp, or has little loss, is the plasmon at 17.07 eV.", "Up to 8 eV, the mean ε₂ of the transitions between bands has a local peak of 26 at 0.8 eV. For light polarised in the direction in which the crystal conducts best, the ε₂ of the transitions between bands is already over 1 at 0.3 eV, the lowest energy that is looked at, so no onset is given. A clear window, in which it stays under 1 just above the plasmon, is looked for only where the plasmon lies under 5 eV.", "At 633 nm, by axis, ε is 2.2 + 10i along b, 4.6 + 10i at 59° from a and 5.5 + 11i at 18° from c. Depending on the polarisation, the reflectance runs from 32 to 42%, a contrast of 10 points.", "The absorption of a small sphere of it in water has no strong, clear peak between 0.5 and 5 eV, but rises to 49 μm² per μm³ by 5 eV. The sphere's plasmon needs ε₁ near −3.5 and a small ε₂.", "From 4.93 eV to 6.25 eV, ε₁ is negative for one polarisation and positive for another, and that is the widest of several such stretches. But to count as hyperbolic it has to be larger in size than ε₂ in both, and no such range is 0.05 eV wide. Within that stretch it comes nearest at 5.36 eV, where ε is −1.5 + 7.4i at 15° from a and 1.4 + 6.3i along b.", "The remaining notes are on the crystal's structure and ground state.", "The crystal's relaxation moved far from the starting structure."]}, "run_times": {"this_property": ["r²SCAN single point with independent-particle optics (7 atoms, 480 k-points, 240-point k-mesh for the optics, 90 bands, k·p interpolation between the k-points): 2.7 min on 4 vCPUs (Intel Xeon)."]}}